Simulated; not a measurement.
{"formula": "Li4GeS4", "space_group": "Pnma", "property": "relaxed structure and ground state", "method": {"name": "r²SCAN+D4", "program": "dft", "in_general": "The crystal is relaxed with density functional theory in a plane-wave PAW code, using r²SCAN+D4, with spin. That is r²SCAN, a meta-GGA functional, with the D4 correction for dispersion forces. DFT starts from a learned potential's guess (PET-MAD or PET-OMat) where that lies near the starting structure, and from the starting structure too where the guess goes far. A few collinear magnetic orders are tried wherever a moment survives, and the relaxation keeps the starting symmetry unless such an order lowers it. All this is at 0 K, for perfectly ordered crystals, without zero-point energy, spin–orbit coupling or a Hubbard U. D4 adds an attraction between pairs of atoms, whose strength goes by their elements, their numbers of neighbours and their estimated charges, and a term for triples. For many elements the pairs' strength can change abruptly with the number of neighbours, which put steps of up to 40 meV per atom in the energies of their measured crystals as we scaled the cells. Such steps turned up with Be, Na, Mg, K, Ca, Cr, Mn, Fe, Co, Ni, Rb, Sr, Tc, Ru, Pd, In, Sn, Cs, Ba, Eu, Re, Os, Tl and Pb, though seldom with some of them. Smaller ones, of up to about 7 meV per atom, also turned up with some of the other elements, most often Mo and W."}, "values": {"volume_Å3_per_atom": 18.39, "density_g_per_cm3": 2.29, "formation_energy_eV_per_atom": -1.217, "band_gap_eV": 2.95, "least_direct_gap_eV": 3.02, "magnetic_order": "none"}, "structure": {"cell": {"a": 13.994, "b": 7.707, "c": 6.137}, "sites": [["Li", "4a", 0, 0, 0], ["Li", "4c", 0.0878, 0.25, 0.3721], ["Li", "8d", 0.1777, 0.5009, 0.8142], ["Ge", "4c", 0.4112, 0.25, 0.8522], ["S", "4c", 0.0626, 0.25, 0.7684], ["S", "4c", 0.4144, 0.25, 0.2118], ["S", "8d", 0.1566, 0.5135, 0.2193]], "relaxed_in": "r²SCAN+D4", "starting_structure": "a measured one from the Crystallography Open Database", "before_relaxation": {"space_group": "Pnma", "cell": {"a": 14.034, "b": 7.755, "c": 6.15}, "sites": [["Li", "4a", 0, 0, 0], ["Li", "4c", 0.0873, 0.25, 0.3685], ["Li", "8d", 0.1768, 0.5027, 0.8003], ["Ge", "4c", 0.4108, 0.25, 0.8506], ["S", "4c", 0.061, 0.25, 0.7685], ["S", "4c", 0.4129, 0.25, 0.2034], ["S", "8d", 0.1572, 0.5149, 0.2242]]}}, "measured": ["Measured at an unlisted temperature: a = 14.034 Å, b = 7.755 Å and c = 6.150 Å (Solid State Ionics 154, 789, 2002; COD 1531922). The relaxed volume is 1.1% smaller. In the measured cell, the relaxed fractional coordinates put every atom within 0.09 Å of its measured place."], "notes_on_the_results": {"notes": ["Relaxed Li₄GeS₄: space group Pnma, 36 atoms in the primitive cell, 18.39 Å³ per atom, 2.29 g/cm³", "Neighbours: Li1 has 6 S (2 at 2.55, 2 at 2.57 and 2 at 2.88 Å) and 2 Li at 2.74 Å [LiS₆ octahedron, uneven bonds, angles 87 to 93°]. Li2 and Li3 have 4 S at 2.39 to 2.53 Å [LiS₄, with angles of 94 to 124°]. Ge has 4 S (3 at 2.21 and 1 at 2.24 Å) [GeS₄ tetrahedron]. S1 has 1 Ge at 2.24 Å and 5 Li (1 at 2.46, 2 at 2.53 and 2 at 2.55 Å). S2 has 1 Ge at 2.21 Å and 5 Li (2 at 2.40, 1 at 2.48 and 2 at 2.88 Å). S3 has 1 Ge at 2.21 Å and 4 Li at 2.39 to 2.57 Å. The shortest Li–Ge distance is 2.99 Å.", "Formation energy: −1.217 eV per atom, from bcc Li (space group Im-3m), Ge (space group Fd-3m) and orthorhombic S₈ (space group Fddd).", "Magnetism: no moments survive from a start with parallel spins.", "Band gap (r²SCAN+D4): 2.95 eV, indirect, from Γ to a point near k = (0, 0, 0.32). The least direct gap is 3.02 eV, at Γ. Here k is in the reciprocal axes of the conventional cell."]}, "run_times": {"this_calculation": ["The learned potential PET-MAD, first guess at the structure, which DFT may not use (36 atoms): 14 s on 4 vCPUs (Intel Xeon).", "r²SCAN+D4 single point, 2 runs (36 atoms): 7 s (60 k-points) and 11 s (18 k-points, spin-polarised) on 16 vCPUs (AMD EPYC).", "r²SCAN+D4 relaxation (36 atoms, 18 k-points, 5 steps): 9 s on 16 vCPUs (AMD EPYC).", "r²SCAN+D4 single point with band energies, 3 runs (36 atoms, 18 k-points): from 5 s (bands at 7 k-points) to 12 s (bands at 18 k-points) on 16 vCPUs (AMD EPYC), summing to 26 s.", "Together these used 15 vCPU-minutes."]}}